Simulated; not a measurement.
{"title": "A matched pair for the selective deposition of Mo: Mo(CO)₆, with no inhibitor, on F-covered TiN and on SiO₂", "precursor": "Mo(CO)₆ [hexacarbonylmolybdenum]", "co-reactant": "H₂ [hydrogen]", "series": ["Selective deposition: Mo(CO)₆ [hexacarbonylmolybdenum], with no inhibitor, on two surfaces. The first is each member in turn, and the second is amorphous SiO₂ with 4.1 OH per nm²", "Selective deposition: each precursor, with no inhibitor, on two surfaces. The first is TiN(111), with a full layer of F in the places of the next N, and the second is amorphous SiO₂ with 4.1 OH per nm²"], "method": "Plane-wave PAW DFT, on periodic slabs. Learned potentials quenched any glass and proposed the poses and paths, and r²SCAN+rVV10 refined the lowest, so it gives the structures, bond lengths and charges. The other functionals' energies are single points on those structures, with hybrids only where the slab has a gap. A lower pose or path may exist, and only a few sorts of first reaction were searched.", "known_errors": "Such calculations failed our test of whether they predict a measured selectivity. A kinetic rule, which we fixed beforehand, turned their energies into a call of growth on one surface, on the other, or with no selectivity. It was right for 22 of 50 published cases (44%), where always saying “no selectivity” is right for 25. Of the 25 selective cases it got 6 and had 3 backwards, and it called 9 of the other 25 selective. Where all the functionals agreed it was right for 19 of 38. On 24 further cases it got 11, as does that same guess. This tests the slabs, the energies and that rule together, and says nothing of any one energy's accuracy. The simpler comparisons of rates that are given here weren't tested themselves, and neither they nor the methods' agreement should be read as a forecast of whether or where a film grows. Each surface is one small, ideal patch, which is taken to stay as it is. A rate is that of the most reactive site that was found, however scarce, so a face with few such sites can seem as reactive as one with many. Steps, grain boundaries, dirt, later reactions, the precursor's decomposition in the gas and the growth of nuclei are left out, so a ratio of first steps' rates isn't a film's selectivity. This method's transition states missed our check against measurements: r²SCAN+rVV10 put 18 of 19, mostly of small molecules on silicon and metals, lower against the gas than experiments do, and was off by 0.38 eV on average (76% of their mean size, or 3.7 decades in a rate at 250 °C), and rev-vdW-DF2 by 0.30 eV (59%). A second check judged r²SCAN+rVV10's mean errors by pass marks that we fixed beforehand. Its measurements are mostly of small molecules, and its desorptions mostly of weakly bound ones, near 200 K. The 55 free-energy barriers to desorption from metals were 22% off, mostly too high, which passes, but is no better than guessing one value for all (rev-vdW-DF2 was 30% off, mostly too low, and misses). Without Au and Ag r²SCAN+rVV10's error is 32%, which would miss. The 31 on bare oxides and graphite were 18% off, which passes (rev-vdW-DF2 was 29% off, and misses). The 20 prefactors of desorption were 1.5 decades off, mostly too high, which only just passes, but is no better than guessing one value for all. The 16 free-energy barriers to a first reaction on metals were 26% off, mostly too low, which misses (rev-vdW-DF2 was 26% off, mostly too low, and misses). The 14 free-energy barriers to a layer's decomposition on metals were 51% off, mostly too high, which misses, and is no better than guessing one value for all (rev-vdW-DF2 was 50% off, and misses). The worst was four times too high, in a perfect layer that left its fragments no free site, and 3 more layers gave no value. The 10 chances that a precursor reacts at a collision were 4.2 decades off, too high in 8, which misses, and is no better than guessing one value for all (rev-vdW-DF2 was 4.0 decades off, too high in 8, and misses). About half of those references are our estimates from the dose that saturates a face, whereas the calculation is for its best site. The 12 chances that H₂ or CH₄ reacts at a collision with a metal were 1.6 decades off, too high in 12, which passes (rev-vdW-DF2 was 1.0 decades off, too high in 10, and passes). The 43 full layers' densities were 27% off, which misses. On metals the outcome was right for 42 of 43 molecules that react on heating, and 18 of 27 that leave whole, which misses. Another 5 of its slowest cases hadn't ended. No rate was checked for a precursor of Mo, Ru or Hf, on a native oxide, or for any precursor on a layer. The SiO₂ slab isn't in its lowest form. The values here count from the slab as it was prepared, unless they say otherwise.", "definitions": "Energies are electronic ones, in eV, with no zero-point term. A binding energy, a top and a reaction energy count from the surface and the molecule apart, and are negative where they lie lower. A reaction's top is its highest saddle, or what stands in for one, and its products may lie higher still. Its barrier is that top above the whole molecule's bound state, as it's given. No barrier was searched between that state and the gas or a path's start, so the desorption barrier is taken as the binding's size. A reaction's values are those of the site where its path was followed, and its product may lie lower at another. A table of the fastest reaction's rates takes each method's own fastest at each temperature. A star marks what is bound to the surface, and ·H a molecule or ligand that has taken up a hydrogen.", "rates": {"about": "Rates are by transition-state theory, from each named method's energies on r²SCAN+rVV10's structures, with a value for each temperature. The spread is the range of the methods' logarithms. rev-vdW-DF2 and optB88-vdW are close kin, so their agreement shows little. Gases are ideal, with their translation, rigid rotation, symmetry number and spin. Calculated vibrations are r²SCAN+rVV10's harmonic ones, of the whole molecule and of the surface's light atoms that it engages. A small imaginary one counts as real, and any under 50 cm⁻¹ is raised to that. Every site is taken to cover 0.2 nm², to match the calculated one, to ignore its neighbours and to trap each molecule that strikes it while it's empty. Desorption follows from that by detailed balance. “At once” marks a constant over kT/h, about 10¹³ s⁻¹, where this theory fails and no spread is given. A reaction's rate is how fast an unreacted site is converted for good, if that were its only reaction. A product can fall back until its by-product leaves, or until a further step uses it up, which is assumed to take a second. Only the time that a site spends unreacted is counted, so a rate can exceed that step's. The rate includes the wait for a molecule, so it can't exceed the collisions, and methods that all reach that limit may still differ on the barrier. Tunnelling, other conformers and a weakly bound molecule's free gliding are left out, so the spread isn't the whole error. These are single steps on an ideal face, and not rates of growth.", "celsius": [150, 250, 350], "pressures_Pa": {"precursor": 10, "co-reactant": 100}}, "surfaces": {"F-covered TiN": {"is": "TiN(111), with a full layer of F in the places of the next N", "note": "The full, ordered layer is an idealised ending.", "work_function_eV": {"r²SCAN+rVV10": 4.31}}, "SiO₂": {"is": "amorphous SiO₂ with 4.1 OH per nm²", "note": "This is one patch of 1.5 nm² of one glass, whose sites differ from each other and from other patches'. It has strained small rings, and hollows about 5 Å deep.", "slab's_band_edges_from_the_vacuum_eV": {"r²SCAN+rVV10": {"highest_filled": -8.15, "lowest_empty": -1.93}, "HSE06-D3(BJ)": {"highest_filled": -9.09, "lowest_empty": -1.75}}}}, "precursor_on_the_clean_surfaces": {"F-covered TiN": {"cell": "0.93 nm², 108 atoms before the gas, 3×3 k-points and 570 eV", "whole_molecule": {"held_by": "no bond or hydrogen bond, going by distances", "shortest_distances_Å": {"its O to the face's F": 2.9}, "bader_charge_of_the_bound_molecule_e": 0.01, "binding_energy_eV": {"r²SCAN+rVV10": -0.43, "rev-vdW-DF2": -0.31, "optB88-vdW": -0.5, "spread": "0.19 eV (44%)"}, "vibrations": "calculated", "desorption": {"log10_rate_constant_per_second": {"r²SCAN+rVV10": [12.9, "at once", "at once"], "rev-vdW-DF2": ["at once", "at once", "at once"], "optB88-vdW": [12.0, 12.9, "at once"]}}}, "fastest_reaction_by_r²SCAN+rVV10_at_250_C": {"equation": "Mo(CO)₆ → Mo(CO)₅* + CO", "doubts": ["Some of these results are doubtful; see the notes after them."], "sort": "loss of its CO to the gas", "lengths_at_its_top_Å": {"Mo–C, parting": 3.5, "Mo–F, forming": 3.2}, "barrier_eV": {"r²SCAN+rVV10": 1.59, "rev-vdW-DF2": 1.61, "optB88-vdW": 1.52, "spread": "0.09 eV (6%)"}, "top_eV": {"r²SCAN+rVV10": 1.16, "rev-vdW-DF2": 1.3, "optB88-vdW": 1.01, "spread": "0.29 eV (25%)"}, "reaction_energy_with_the_by_product_in_the_gas_eV": {"r²SCAN+rVV10": 0.91, "rev-vdW-DF2": 1.09, "optB88-vdW": 0.82, "spread": "0.27 eV (30%)"}, "desorption_barrier_of_the_by_product_eV": {"r²SCAN+rVV10": 0.18, "rev-vdW-DF2": 0.16, "optB88-vdW": 0.23, "spread": "0.07 eV (39%)"}, "vibrations": "calculated", "log10_prefactor_per_second_at_250_C": 14.0, "notes_on_the_results": {"doubts": ["Its saddle is very loose, or another motion's."]}}, "log10_rate_of_the_fastest_reaction_per_site_per_second": {"r²SCAN+rVV10": [-13.5, -10.7, -8.7], "rev-vdW-DF2": [-15.2, -12.0, -9.9], "optB88-vdW": [-11.7, -9.2, -7.5], "spread": [3.5, 2.8, 2.4]}}, "SiO₂": {"cell": "1.45 nm², 101 atoms before the gas, 1×1 k-points and 540 eV", "whole_molecule": {"held_by": "2 hydrogen bonds between its O and the face's H", "shortest_distances_Å": {"its O to the face's H": 1.9}, "bader_charge_of_the_bound_molecule_e": 0.0, "binding_energy_eV": {"r²SCAN+rVV10": -0.76, "rev-vdW-DF2": -0.64, "optB88-vdW": -0.95, "HSE06-D3(BJ)": -0.89, "ωB97M-V": -0.78, "spread": "0.31 eV (41%)"}, "vibrations": "calculated", "desorption": {"log10_prefactor_per_second_at_250_C": 17.6, "log10_rate_constant_per_second": {"r²SCAN+rVV10": [9.9, 11.4, 12.3], "rev-vdW-DF2": [11.3, 12.5, "at once"], "optB88-vdW": [7.5, 9.5, 10.8], "HSE06-D3(BJ)": [8.3, 10.1, 11.3], "ωB97M-V": [9.6, 11.1, 12.2], "spread": [3.8, 3.0, null]}}}, "fastest_reaction_by_r²SCAN+rVV10_at_250_C": {"equation": "Mo(CO)₆ → Mo(CO)₅* + CO", "sort": "loss of its CO to the gas", "lengths_at_its_top_Å": {"Mo–C, parting": 3.02, "Mo–O, forming": 2.88}, "barrier_eV": {"r²SCAN+rVV10": 1.13, "rev-vdW-DF2": 1.16, "optB88-vdW": 1.09, "HSE06-D3(BJ)": 1.14, "ωB97M-V": 0.99, "spread": "0.17 eV (15%)"}, "top_eV": {"r²SCAN+rVV10": 0.37, "rev-vdW-DF2": 0.52, "optB88-vdW": 0.14, "HSE06-D3(BJ)": 0.25, "ωB97M-V": 0.22, "spread": "0.38 eV (103%)"}, "reaction_energy_with_the_by_product_in_the_gas_eV": {"r²SCAN+rVV10": 0.25, "rev-vdW-DF2": 0.41, "optB88-vdW": 0.06, "HSE06-D3(BJ)": 0.16, "ωB97M-V": 0.05, "spread": "0.36 eV (144%)"}, "desorption_barrier_of_the_by_product_eV": {"r²SCAN+rVV10": 0.11, "rev-vdW-DF2": 0.09, "optB88-vdW": 0.14, "HSE06-D3(BJ)": 0.12, "ωB97M-V": 0.11, "spread": "0.05 eV (45%)"}, "vibrations": "calculated", "log10_prefactor_per_second_at_250_C": 13.3}, "log10_rate_of_the_fastest_reaction_per_site_per_second": {"r²SCAN+rVV10": [-5.7, -4.7, -4.0], "rev-vdW-DF2": [-7.4, -6.1, -5.2], "optB88-vdW": [-2.9, -2.5, -2.1], "HSE06-D3(BJ)": [-4.2, -3.5, -3.0], "ωB97M-V": [-3.8, -3.2, -2.7], "spread": [4.5, 3.6, 3.1]}}}, "co_reactant_on_the_clean_surface": {"F-covered TiN": {"cell": "0.93 nm², 108 atoms before the gas, 3×3 k-points and 570 eV", "whole_molecule": {"held_by": "no bond or hydrogen bond, going by distances", "shortest_distances_Å": {"its H to the face's F": 2.83}, "bader_charge_of_the_bound_molecule_e": 0.01, "binding_energy_eV": {"r²SCAN+rVV10": -0.04, "rev-vdW-DF2": -0.05, "optB88-vdW": -0.07, "spread": "0.03 eV"}, "vibrations": "calculated", "desorption": {"log10_prefactor_per_second_at_250_C": 11.3, "log10_rate_constant_per_second": {"r²SCAN+rVV10": [11.9, 11.8, 11.7], "rev-vdW-DF2": [11.9, 11.8, 11.7], "optB88-vdW": [11.6, 11.6, 11.5], "spread": [0.3, 0.2, 0.2]}}}, "fastest_reaction_by_r²SCAN+rVV10_at_250_C": {"equation": "F* + H₂ → H* + HF", "sort": "condensation of its H–H with the face's F", "lengths_at_its_top_Å": {"H–H, parting": 0.93, "H–F, forming": 1.21, "H–Ti, forming": 2.0}, "barrier_eV": {"r²SCAN+rVV10": 1.8, "rev-vdW-DF2": 1.88, "optB88-vdW": 1.95, "spread": "0.15 eV (8%)"}, "top_eV": {"r²SCAN+rVV10": 1.75, "rev-vdW-DF2": 1.84, "optB88-vdW": 1.88, "spread": "0.13 eV (7%)"}, "reaction_energy_with_the_by_product_in_the_gas_eV": {"r²SCAN+rVV10": 1.61, "rev-vdW-DF2": 1.5, "optB88-vdW": 1.61, "spread": "0.11 eV (7%)"}, "desorption_barrier_of_the_by_product_eV": "The products lie under 0.1 eV higher apart than where the path ended, which may be a strained state.", "vibrations": "calculated", "log10_prefactor_per_second_at_250_C": 8.8}, "log10_rate_of_the_fastest_reaction_per_site_per_second": {"r²SCAN+rVV10": [-17.8, -13.8, -11.0], "rev-vdW-DF2": [-18.8, -14.5, -11.6], "optB88-vdW": [-19.4, -15.0, -12.0], "spread": [1.6, 1.2, 1.0]}}}, "co_reactant_on_what_the_precursor_leaves_at_250_C": {"SiO₂": {"the_fragment": "It's the product of Mo(CO)₆ → Mo(CO)₅* + CO. The fragment is taken as given. By r²SCAN+rVV10 at 250 °C and 10 Pa it forms at 10^-4.7 s⁻¹ for each site. An atom that is called the face's may be the fragment's.", "cell": "1.45 nm², 112 atoms before the gas, 1×1 k-points and 540 eV", "doubts": ["Some of these results are doubtful; see the notes after them."], "whole_molecule": {"held_by": "no bond or hydrogen bond, going by distances", "shortest_distances_Å": {"its H to the face's Si": 3.43}, "bader_charge_of_the_bound_molecule_e": 0.0, "binding_energy_eV": {"r²SCAN+rVV10": -0.07, "rev-vdW-DF2": -0.12, "optB88-vdW": -0.1, "HSE06-D3(BJ)": -0.1, "ωB97M-V": -0.05, "spread": "0.07 eV"}, "vibrations": "calculated", "desorption": {"log10_prefactor_per_second_at_250_C": 11.3, "log10_rate_constant_per_second": {"r²SCAN+rVV10": [11.5, 11.5, 11.5], "rev-vdW-DF2": [10.9, 11.0, 11.0], "optB88-vdW": [11.2, 11.2, 11.2], "HSE06-D3(BJ)": [11.1, 11.2, 11.2], "ωB97M-V": [11.7, 11.7, 11.6], "spread": [0.8, 0.7, 0.6]}}}, "fastest_reaction_by_r²SCAN+rVV10_at_250_C": {"equation": "Mo(CO)₅* + H₂ → Mo(CO)₅(H₂), which leaves the face", "sort": "displacement of the whole fragment from the face", "lengths_at_its_top_Å": {"Mo–O, parting": 3.05, "Mo–H, forming": 2.65}, "barrier_eV": {"r²SCAN+rVV10": 0.42, "rev-vdW-DF2": 0.44, "optB88-vdW": 0.45, "HSE06-D3(BJ)": 0.39, "ωB97M-V": 0.41, "spread": "0.06 eV (14%)"}, "top_eV": {"r²SCAN+rVV10": 0.35, "rev-vdW-DF2": 0.31, "optB88-vdW": 0.36, "HSE06-D3(BJ)": 0.29, "ωB97M-V": 0.36, "spread": "0.07 eV (20%)"}, "reaction_energy_with_the_by_product_in_the_gas_eV": {"r²SCAN+rVV10": 0.83, "rev-vdW-DF2": 0.69, "optB88-vdW": 1.06, "HSE06-D3(BJ)": 0.88, "ωB97M-V": 0.79, "spread": "0.37 eV (45%)"}, "desorption_barrier_of_the_by_product_eV": {"r²SCAN+rVV10": 0.82, "rev-vdW-DF2": 0.72, "optB88-vdW": 0.97, "HSE06-D3(BJ)": 0.97, "ωB97M-V": 0.81, "spread": "0.25 eV (30%)"}, "vibrations": "calculated", "log10_prefactor_per_second_at_250_C": 10.7}, "log10_rate_of_the_fastest_reaction_per_site_per_second": {"r²SCAN+rVV10": [0.0, 1.2, 1.9], "rev-vdW-DF2": [0.7, 1.6, 2.2], "optB88-vdW": [-2.5, -0.1, 1.4], "HSE06-D3(BJ)": [-0.3, 1.5, 2.3], "ωB97M-V": [0.1, 1.2, 1.9], "spread": [3.2, 1.7, 0.9]}, "other_reactions": [{"equation": "Mo(CO)₅* + H₂ → Mo(CO)₄(H₂)* + CO", "doubts": ["Some of these results are doubtful; see the notes after them."], "r²SCAN+rVV10": {"top_eV": 1.08, "reaction_energy_with_the_by_product_in_the_gas_eV": 0.98}, "notes_on_the_results": {"doubts": ["Its saddle is DFT's version of a proposed path's top, and wasn't joined to the reactants and the product, so a higher one may lie on the way."]}}], "notes_on_the_results": {"doubts": ["D3's coefficients for Mo switch near these structures, by a step of about 0.08 eV for each such atom, so HSE06-D3(BJ)'s values are less sure."]}}}, "comparison": {"about": "These are calculated steps on ideal slabs, and no forecast of whether or where a film grows, even where the methods agree. A rule that we built on such steps called 22 of 50 published cases of selective deposition rightly (44%), where always saying “no selectivity” gets 25. What follows comes from the same states as the rates above. The precursor's uptake is how often an empty site gains it for at least a second. Where the bound molecule stays that long, every collision is assumed to count, less any that a calculated saddle before that state turns back. Otherwise it's the collisions times the chance of its likeliest reaction that leaves its central atom there. It has a range where a product can fall back or carry that atom off, or where the whole molecule, if it ignored its neighbours, would fill most sites but leaves within a second, as the further step that uses that state up takes a second or no time. Where r²SCAN+rVV10 has a by-product leave within that second, its calculated exit is the further step, and gives no range.", "log10_of_the_precursor's_uptake_on_F-covered TiN_over_that_on_SiO₂": {"r²SCAN+rVV10": [-7.8, -6.0, -4.8], "rev-vdW-DF2": [-7.7, -5.9, -4.7], "optB88-vdW": [-8.8, -6.8, -5.4], "spread": [1.1, 0.9, 0.7]}, "at_250_C": "By r²SCAN+rVV10, on F-covered TiN the precursor is taken up by reacting (Mo(CO)₆ → Mo(CO)₅* + CO), at under 10^-10 s⁻¹. On F-covered TiN that reaction may have an easier way than the one that is given, so the rate may be too low. On SiO₂ the precursor is taken up by reacting (Mo(CO)₆ → Mo(CO)₅* + CO), at about 10^-5 s⁻¹. Its calculated uptake is at least tenfold faster on SiO₂ by all 3 methods. It's under 10^-4 s⁻¹ on both by r²SCAN+rVV10 and rev-vdW-DF2."}, "run_times": {"about": "Measured hours of all the calculations that this pair draws on, most of which other records share. A card is a GPU.", "programs": ["dft", "dft", "PET-MAD-S 1.6.0", "simple-dftd3 1.7"], "r²SCAN+rVV10": {"core_hours": 545.26}, "rev-vdW-DF2": {"core_hours": 26.59}, "optB88-vdW": {"core_hours": 30.11}, "HSE06-D3(BJ)": {"core_hours": 7.72, "card_hours": 0.04}, "ωB97M-V": {"core_hours": 40.62, "card_hours": 0.08}, "searches, and other runs": {"core_hours": 170.32, "card_hours": 0.1}}}